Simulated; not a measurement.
{"formula": "Na5IO4Cl2", "space_group": "Amm2", "property": "effective masses", "method": {"name": "r²SCAN without spin–orbit coupling or phonons, as the bare bands' conductivity masses, averaged over each edge's carriers at 300 K", "program": "The DFT code and BoltzTraP2 26.3.1"}, "notes": ["A carrier's mass is the harmonic mean over directions.", "The distance to the next band is the least at one k-point, among the states within 0.1 eV of the edge.", "A density-of-states mass gives the effective density of states at 300 K, and can lie under the conductivity mass where a band isn't parabolic.", "Spin–orbit coupling on its heavy atoms can change the masses markedly.", "Values are capped at 50 mₑ. A heavier mass is only rough, and the interpolation's noise can make it far too light.", "Coordinates of k are in the reciprocal axes of the conventional cell.", "The remaining notes are on the crystal's structure and ground state.", "The gap in r²SCAN is typically 20 to 30% too narrow, by our tests."], "caution": "Some of these results are doubtful; see the notes after them.", "structure": {"cell": {"a": 6.905, "b": 10.681, "c": 6.294}, "sites": [["Na", "2a", 0, 0, 0], ["Na", "8f", 0.2811, 0.198, 0.35], ["I", "2b", 0.5, 0, 0.0216], ["Cl", "4d", 0, 0.1661, 0.6639], ["O", "4c", 0.2834, 0, 0.1951], ["O", "4e", 0.5, 0.1824, 0.0472]], "relaxed_in": "r²SCAN", "starting_structure": "a calculated one from the Alexandria database"}, "values": {"electron_mass_mₑ": 3.4, "electron_masses_by_direction_mₑ": {"along c": 1.9, "along a": 2.8, "along b": "over 50"}, "electron_density_of_states_mass_mₑ": 5.9, "effective_density_of_conduction_states_at_300_K_per_cm3": 3.6e+20, "conduction_bottom_at": "zone-boundary point k = (0.5, 0, 0)", "distance_to_the_next_conduction_band_eV": 0.95, "hole_mass_mₑ": 14, "hole_masses_by_direction_mₑ": {"along b": 8.0, "along c": 19, "along a": 26}, "hole_density_of_states_mass_mₑ": 10, "effective_density_of_valence_states_at_300_K_per_cm3": 8.3e+20, "valence_top_at": "zone-boundary point k = (0.5, 0, 0)", "distance_to_the_next_valence_band_eV": 0.25}, "ground_state": {"method": "r²SCAN", "program": "dft", "energy_above_hull_meV_per_atom": 94, "magnetic_order": "none"}, "notes_on_the_results": {"notes": ["Electrons, whose edge lies at the zone-boundary point k = (0.5, 0, 0): 1.94 mₑ along c, 2.78 along a and 140 along b, with a harmonic mean of 3.40. Their density-of-states mass, with all bands and valleys, is 5.88 mₑ. At the edge's own wavevector, the next band lies 1.79 eV higher. Among the states within 0.1 eV of the edge, that vertical distance falls to about 0.95 eV."], "on_the_method": {"known_error": "We have no test on bands as narrow as its electrons' and holes', whose masses depend strongly on the functional, and whose real carriers often hop as small polarons."}}, "run_times": {"this_property": ["r²SCAN single point with band energies (12 atoms, 48 k-points, bands at 48 k-points): 28 s on 4 vCPUs (Intel Xeon).", "r²SCAN single point with band energies, 4 runs (12 atoms, 48 k-points): from 8 s (bands at 87 k-points) to 39 s (bands at 320 k-points) on 16 vCPUs (Intel Xeon), summing to 97 s.", "BoltzTraP2, band interpolation and Boltzmann transport (12 atoms, 3 bands, 346 irreducible k-points): 5 s on 4 vCPUs (AMD EPYC).", "Together these used 28 vCPU-minutes."]}}